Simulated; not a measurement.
{"formula": "C8H7BrO4", "space_group": "P2_1/c", "property": "orbital make-up of the electronic states", "method": {"name": "r²SCAN+rVV10, with Löwdin's projections of the states", "program": "our DFT code", "known_error": "In our tests on 61 crystals, our DFT code and VASP agreed within 0.05 eV on a centre and 1 point on a share nine times in ten, but another choice of orbitals often changes a share by 10 to 60% of itself, and typically moves a centre by 0.1 eV, or by 0.3 for an early metal's d and 0.7 for a metal's p."}, "notes": ["Our DFT code projects the states on free atoms' orbitals, made orthogonal by Löwdin's method, and our own script averages over energy, so counts and shares are approximate.", "A shell's centre is the mean energy of the middle 80% of its filled states, over all its element's atoms, and its marks are the means around their 10% and 90% points. Its count includes its share of the bonds, so a formally empty shell has one too.", "What a shell has below the lowest energy that is counted, as in the 2s bands of N, O and F, is left out, so its count can be short.", "Energies are from the valence-band top, and states are counted down to −12 eV. A shell may have gaps between its marks, so its centre is a mean and needn't be a level. Weight in a distant band can pull a mark far out, and the centre too.", "The shares of the highest filled and the lowest empty state are means over any states that are degenerate with them. Those within 0.3 eV can differ, since a flatter band nearby can outweigh that state.", "The rest of the states lies in shells that aren't named, such as most elements' outer s, or in no orbital, as between the atoms.", "These states are calculated without spin–orbit coupling, which would split Br 4p.", "The remaining notes are on the crystal's structure and ground state.", "In a crystal of molecules, the gap in r²SCAN+rVV10 was typically 35 to 45% narrower than by G₀W₀ in our tests."], "values": {"filled_shells": {"C 2p": {"electrons_per_atom": 2.5, "centre_eV": -5.02, "lower_mark_eV": -8.9, "upper_mark_eV": -1.4}, "H 1s": {"electrons_per_atom": 0.7, "centre_eV": -4.77, "lower_mark_eV": -8.9, "upper_mark_eV": -2.3}, "O 2p": {"electrons_per_atom": 4.4, "centre_eV": -3.81, "lower_mark_eV": -7.8, "upper_mark_eV": -1.0}, "Br 4p": {"electrons_per_atom": 4.9, "centre_eV": -2.22, "lower_mark_eV": -5.6, "upper_mark_eV": -0.5}}, "shares_within_0.3_eV_of_the_valence_band_top_percent": {"C 2p": 50, "Br 4p": 33, "O 2p": 13, "H 1s": 2, "the rest": 1}, "shares_within_0.3_eV_of_the_conduction_band_bottom_percent": {"C 2p": 71, "O 2p": 22, "Br 4p": 4, "H 1s": 2, "the rest": 2}, "shares_of_the_highest_filled_state_percent": {"C 2p": 48, "Br 4p": 40, "O 2p": 8, "H 1s": 2, "the rest": 1}, "shares_of_the_lowest_empty_state_percent": {"C 2p": 71, "O 2p": 22, "Br 4p": 3, "H 1s": 2, "the rest": 2}}, "structure": {"cell": {"a": 3.829, "b": 21.918, "c": 10.025, "beta": 99.56}, "sites": [["C", "4e", 0.0439, 0.155, 0.1054], ["C", "4e", 0.0578, 0.0972, 0.1778], ["C", "4e", 0.1092, 0.5685, 0.9041], ["C", "4e", 0.12, 0.5457, 0.3639], ["C", "4e", 0.1198, 0.0119, 0.7902], ["C", "4e", 0.1542, 0.6666, 0.5314], ["C", "4e", 0.2544, 0.1935, 0.1883], ["C", "4e", 0.42, 0.1608, 0.3094], ["H", "4e", 0.0017, 0.6498, 0.6071], ["H", "4e", 0.1503, 0.0807, 0.5733], ["H", "4e", 0.1994, 0.7153, 0.548], ["H", "4e", 0.2066, 0.6048, 0.8456], ["H", "4e", 0.2888, 0.5467, 0.4622], ["H", "4e", 0.2918, 0.5601, 0.9972], ["H", "4e", 0.4052, 0.6422, 0.5494], ["O", "4e", 0.0914, 0.5121, 0.8299], ["O", "4e", 0.2799, 0.1021, 0.2996], ["O", "4e", 0.2993, 0.0556, 0.8355], ["O", "4e", 0.3578, 0.6756, 0.0974], ["Br", "4e", 0.3515, 0.2254, 0.6603]], "relaxed_in": "r²SCAN+rVV10", "starting_structure": "a measured one from the Crystallography Open Database"}, "ground_state": {"method": "r²SCAN+rVV10", "program": "our DFT code", "energy_above_hull_meV_per_atom": 276, "magnetic_order": "none"}, "notes_on_the_results": {"notes": ["The remaining notes are on the crystal's structure and ground state.", "Its volume ends 5% smaller than in the measured structure from which it began. The calculation leaves out thermal and zero-point expansion."]}, "run_times": {"this_property": ["Our DFT code, r²SCAN+rVV10 single point with density of states (80 atoms, 63 k-points, 270-point k-mesh for the density of states): 8.5 min on 16 vCPUs (Intel Xeon)."]}}